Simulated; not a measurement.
{"title": "GeF₄ leaving (*Si)GeF₃, with a neighbour's F, on Si₀.₅Ge₀.₅(100)-(2×1), with one F on each dimer atom (after 2 F₂), at site 3", "sort": "elimination of a saturated product", "process": "chemical etching, by neutral molecules or atoms in a vacuum, with no ions, light or solvent", "equation": "(*Si)GeF₃ + *Si–F → *Si + *Si + GeF₄(g)", "notation": "A star marks an atom that is bound to the rest of the solid, a dot a dangling bond, and (g) one molecule or atom in the gas.", "surface": "Si₀.₅Ge₀.₅(100)-(2×1), with one F on each dimer atom. It was made from the H-ended face, with F in place of each H. The surface had already been through (*Si)₂(*SiF)GeF + F₂(g) → (*Si)₂GeF₂ + *SiF₂. Then came (*Si)₂GeF₂ + F₂(g) → (*Si)GeF₃ + *SiF. Each earlier step gave the lowest such product that a search found, whatever its barrier.", "series": [{"series": "A surface atom takes a neighbour's end group (the atom's end groups: F₃; the atom's bonds to the solid: 1; the earlier steps: 2 × F₂; the group that moves: F)", "what_changes": "the surface and its site", "here": "Si₀.₅Ge₀.₅(100)-(2×1), with one F on each dimer atom; site 3; (*Si)GeF₃"}, {"series": "A surface atom takes a neighbour's end group (the surface: Si₀.₅Ge₀.₅(100)-(2×1), with one X on each dimer atom; the site: atom 50, (*Si)GeX₃; the atom's end groups: X₃; the atom's bonds to the solid: 1; the earlier steps: 2 × X₂; the group that moves: X)", "what_changes": "the halogen X", "here": "F"}], "method": {"slab": "The slab was cut from the bulk crystal, with 7 atomic layers and an H-capped back. The lowest 2 layers and their H are held. For this record DFT relaxed all but the 32 held atoms of the slab's 84 (Ge₂₈Si₂₈H₁₆F₁₂), in a periodic cell of 11.07 by 11.07 Å at 90° (1.22 nm²) that is 25 Å high.", "dft": "Plane-wave PAW DFT in our DFT code, with a cutoff of 570 eV (around which the plane waves fade out), a 2×2 mesh of k-points shifted from Γ by 0.5 and 0.5 of a step, Gaussian smearing of 0.01 eV and a dipole correction. Each gas is one molecule in a box, at the same cutoff. Structures were converged on r²SCAN+rVV10's own forces, to 0.03 eV/Å unless a doubt says otherwise, by our optimiser, in which a learned potential only chooses the next point. Each energy is then a single point with a search for lower electronic states, magnetic ones included. The values in HSE06-D3(BJ), rev-vdW-DF2, RPBE and ωB97M-V are such single points on r²SCAN+rVV10's structures, and not those methods' own minima or saddles. RPBE has no dispersion term, so can put a state that dispersion binds, as it does a large adsorbed molecule, far too high. VASP 6.6.1 repeated r²SCAN+rVV10's single points, with its own PAW datasets and a cutoff of 600 eV.", "search": "Paths were searched with the potential PET-MAD (PET-MAD-S 1.6, learned from r²SCAN without spin), with D3(BJ) added. From 2 choices of reacting atoms it relaxed 97 poses with the bonds half made, tried to climb from 3 of them to saddles, and drove the bonds from 10 other starts, and found 6 paths, repeats included. 5 of the lowest paths were then tried in DFT. The record gives the lowest, preferring those without side reactions. Each saddle has a negative curvature in DFT, and was followed down on both sides. A lower path, or another reaction altogether, may exist. Beside those counts, a second search from 23 new starts, with another learned potential, offered DFT two further paths. The lowest product was also sought by a second search, from new starts.", "clusters": "A value “on a cluster” is the slab's in HSE06-D3(BJ), plus the named method's less HSE06-D3(BJ)'s on H18F4Ge5Si7, which is cut from each structure around the reacting atoms, with H on its 18 cut bonds. A gas is its own cluster. Those runs are our DFT code's, all-electron and scalar-relativistic, with the functionals in x2c-TZVPPall with added diffuse functions, and with no counterpoise correction. Whatever the cluster leaves out, such as most of a molecule's binding by dispersion, stays the hybrid's. As a test of the cut, the change from r²SCAN+rVV10 to HSE06-D3(BJ) in the reaction energy differs by 0.11 eV between cluster and slab, or 4% of that value.", "zero_point_terms": "They are harmonic, from the vibrations of 13 atoms at and around the reacting bonds, with all the others held."}, "known_errors": ["Against seven measured activation energies of eliminations from silanes, halodisilanes and germanes in the gas, r²SCAN+rVV10 with zero-point terms was off by 0.18 eV on average (8%), and missed our mark on the changes between like reactions (0.28 eV off, or about 100% of their mean size). On those molecules ωB97M-V (7%) and CCSD(T) (5%) met our marks. Taking SiF₂, SiCl₂, GeCl₂ or GeBr₂ out of a whole dimer on a perfect (100) terrace needed about twice the energy that their measured desorption temperatures imply (2.1 eV or 93% more, for an assumed prefactor of 10¹⁴ per second), which missed our mark, so a real face probably loses them by another route.", "In a random 44 steps with a whole barrier, a harder search from another seed moved that by a mean 0.04 eV (3%), and lowered no highest saddle by over 0.05 eV, but in two it found only a barrier 0.3 or 0.5 eV (5 or 48%) higher. Of eight with a partial or stray path, it lowered one by 1.05 eV (75% of those barriers' mean). Of 11 with no barrier, it gave a saddle in one. ", "Energies are electronic ones, extrapolated to no smearing, with no zero-point, thermal or entropy terms and no spin–orbit coupling. They hold for this slab and coverage, and the slab's size wasn't varied for this case.", "A surface that earlier steps prepared may not be in its lowest form. ", "The earlier steps leave the group in a pit, where its neighbours' new atoms can press on it, and its leaving relieves that strain. "], "doubts": ["The alloy is one random arrangement, with each layer half Ge and every dimer Si–Ge, whereas Ge gathers at a real face.", "Some of these results are doubtful; see the notes after them."], "reacting_bonds": {"mechanism_searched": "The reacting Ge atom takes F from a nearby atom, and leaves. The two atoms that lose a bond are free to join.", "site_and_mechanism": "from a nearby atom", "bonds_to_form": ["Ge50–F84"], "bonds_to_break": ["Si47–F84", "Ge50–Si42"], "pairs_that_the_search_drew_together": ["Si47–Si42"]}, "outcome": "Two saddles were found on the path. The step's largest rise is from the surface before the step to the products apart.", "values": [{"quantity": "barrier, for a later part of the step"}, {"quantity": "reverse barrier, for a part of the step"}, {"quantity": "largest rise", "definition": "Each method's own largest rise from one state to a later one, between the reactants and the products, among the states that it calculated. In r²SCAN+rVV10 it's from the surface before the step to the products apart.", "eV": {"r²SCAN+rVV10": 2.63, "HSE06-D3(BJ)": 2.48, "rev-vdW-DF2": 2.26, "RPBE": 1.99, "ωB97M-V on a cluster": 2.8, "r²SCAN+rVV10 in VASP": 2.7}, "agreement": "The slab's 3 methods with dispersion span 0.37 eV, or 14% of r²SCAN+rVV10's value.", "zero_point_term_to_add_eV": {"r²SCAN+rVV10": -0.06}}, {"quantity": "reaction energy", "definition": "The energy of the products apart less that of the surface before the step. It's negative where the step releases energy. The surface after is the lowest of 2 relaxed forms.", "eV": {"r²SCAN+rVV10": 2.63, "HSE06-D3(BJ)": 2.42, "rev-vdW-DF2": 2.16, "RPBE": 0.99, "ωB97M-V on a cluster": 2.76, "r²SCAN+rVV10 in VASP": 2.7}, "agreement": "The slab's 3 methods with dispersion agree on the sign, and span 0.47 eV, or 18% of r²SCAN+rVV10's value. RPBE, without dispersion, has the same sign as r²SCAN+rVV10.", "zero_point_term_to_add_eV": {"r²SCAN+rVV10": -0.06}}, {"quantity": "reaction energy before anything leaves", "definition": "The energy of the path's end less that of the surface before the step.", "eV": {"r²SCAN+rVV10": 2.09, "HSE06-D3(BJ)": 1.96, "rev-vdW-DF2": 1.79, "RPBE": 1.31, "ωB97M-V on a cluster": 2.31, "r²SCAN+rVV10 in VASP": 2.15}, "agreement": "The slab's 3 methods with dispersion agree on the sign, and span 0.30 eV, or 14% of r²SCAN+rVV10's value. RPBE, without dispersion, has the same sign as r²SCAN+rVV10.", "zero_point_term_to_add_eV": {"r²SCAN+rVV10": -0.04}}, {"quantity": "desorption energy of what leaves", "definition": "The energy of the products apart less that of the path's end. It includes the surface's relaxation afterwards, and no barrier to it was searched for.", "eV": {"r²SCAN+rVV10": 0.54, "HSE06-D3(BJ)": 0.46, "rev-vdW-DF2": 0.37, "RPBE": -0.31, "ωB97M-V on a cluster": 0.45, "r²SCAN+rVV10 in VASP": 0.55}, "agreement": "The slab's 3 methods with dispersion agree on the sign, and span 0.17 eV, or 31% of r²SCAN+rVV10's value. RPBE, without dispersion, has the opposite sign to r²SCAN+rVV10.", "zero_point_term_to_add_eV": {"r²SCAN+rVV10": -0.02}}], "notes": ["Where two minima follow each other on the path, the saddle between them wasn't located. They can differ in conformation or in bonding.", "A separate search over sites and conformers found no product of this equation alone that lies more than 0.05 eV below this path's.", "HSE06-D3(BJ)'s values, and those on a cluster that build on them, are less sure, since the program warned of saddle 2 (dispersion reference change)."], "states": {"about": "All of these are r²SCAN+rVV10's, unless a key names another method. An atom's number is its place in the cell, and a bonded neighbour is any atom within about 1.3 times the sum of the covalent radii, which at a saddle can be a mere contact. Energies count from the surface before the step, with any arriving gas far away. An imaginary wavenumber is from DFT's curvature along a direction that the optimiser's model gave, so its size is a lower limit. Bader's charges are left out where their basins were doubtful, and on a slab with covalent bonds between like atoms, where their signs can mislead. Löwdin's are on another scale, and are too positive by the electrons that their orbitals miss, as their mean shows. A slab's gap and edges are those of the whole thin slab at its k-points, surface states and underside included, so they aren't the material's own. Those points omit Γ, so they can overstate even the slab's gap, and serve only to compare states. Where a molecule has no bound empty level, its LUMO is a state of its box. The dipole is the whole cell's, and is positive where its positive end is on top.", "in_order": [{"state": "the surface before the step", "is": "a minimum", "energy_eV": 0.0, "lengths_Å": {"Ge50–F84": 2.47, "Si47–F84": 1.64, "Ge50–Si42": 2.38, "Si47–Si42": 4.22}, "bonded_neighbours_Å": {"Si42": "Si49 2.35, Si34 2.37, Si37 2.37, Ge50 2.38", "Si47": "F84 1.64, Si55 2.33, Ge38 2.36, Ge39 2.40", "Ge50": "F74 1.70, F83 1.74, F81 1.75, Si42 2.38", "F84": "Si47 1.64"}, "loewdin_charges_e": {"Si42": -0.05, "Si47": 0.65, "Ge50": 1.48, "F84": -0.46, "mean of all atoms": 0.04}, "gap_eV": {"r²SCAN+rVV10": 1.54, "HSE06-D3(BJ)": 1.96}, "band_edges_from_the_vacuum_eV": {"r²SCAN+rVV10": {"highest_filled": -7.15, "lowest_empty": -5.61}, "HSE06-D3(BJ)": {"highest_filled": -7.51, "lowest_empty": -5.55}}, "dipole_e_Å": -1.47}, {"state": "the path's start", "is": "a minimum", "energy_eV": 0.77, "lengths_Å": {"Ge50–F84": 3.31, "Si47–F84": 1.64, "Ge50–Si42": 2.38, "Si47–Si42": 4.53}, "other_bonds_since_the_reactants": "Si47–F81 formed"}, {"state": "saddle 1", "is": "a saddle", "lengths_Å": {"Ge50–F84": 2.67, "Si47–F84": 1.67, "Ge50–Si42": 2.39, "Si47–Si42": 4.31}, "angles_deg": {"Si47–F84–Ge50": 95, "Si42–Ge50–F84": 119}, "imaginary_wavenumber_per_cm": 96, "bonded_neighbours_Å": {"Si42": "Si37 2.35, Si49 2.35, Si34 2.37, Ge50 2.39", "Si47": "F84 1.67, F81 1.79, Si55 2.33, Ge39 2.42, Ge38 2.54", "Ge50": "F83 1.69, F74 1.72, F81 2.02, Si42 2.39", "F84": "Si47 1.67"}, "loewdin_charges_e": {"Si42": -0.03, "Si47": 0.87, "Ge50": 1.4, "F84": -0.49, "mean of all atoms": 0.04}, "gap_eV": {"r²SCAN+rVV10": 1.49, "HSE06-D3(BJ)": 1.87}, "dipole_e_Å": -1.33, "other_bonds_since_the_reactants": "Si47–F81 formed"}, {"state": "intermediate 1", "is": "a minimum", "energy_eV": 0.0, "lengths_Å": {"Ge50–F84": 1.75, "Si47–F84": 3.01, "Ge50–Si42": 2.38, "Si47–Si42": 4.22}, "bonded_neighbours_Å": {"Si42": "Si49 2.35, Si34 2.37, Si37 2.37, Ge50 2.38", "Si47": "F81 1.64, Si55 2.33, Ge38 2.36, Ge39 2.40", "Ge50": "F83 1.70, F74 1.74, F84 1.75, Si42 2.38", "F84": "Ge50 1.75"}, "loewdin_charges_e": {"Si42": -0.05, "Si47": 0.65, "Ge50": 1.48, "F84": -0.48, "mean of all atoms": 0.04}, "gap_eV": {"r²SCAN+rVV10": 1.54, "HSE06-D3(BJ)": 1.96}, "dipole_e_Å": -1.48, "other_bonds_since_the_reactants": "Si47–F81 formed, and Ge50–F81 parted"}, {"state": "intermediate 2", "is": "a minimum", "energy_eV": 0.0, "lengths_Å": {"Ge50–F84": 1.7, "Si47–F84": 4.28, "Ge50–Si42": 2.38, "Si47–Si42": 4.23}, "other_bonds_since_the_reactants": "Si47–F81 formed, and Ge50–F81 parted"}, {"state": "saddle 2", "is": "a saddle", "energy_eV": 2.54, "lengths_Å": {"Ge50–F84": 1.7, "Si47–F84": 4.57, "Ge50–Si42": 3.05, "Si47–Si42": 3.78}, "angles_deg": {"Si47–F84–Ge50": 59, "Si42–Ge50–F84": 79}, "imaginary_wavenumber_per_cm": 107, "bonded_neighbours_Å": {"Si42": "Si37 2.36, Si34 2.37, Si49 2.38", "Si47": "Si55 2.36, Ge38 2.36, Ge39 2.37", "Ge50": "F74 1.69, F84 1.70, F83 1.72, F81 1.75", "F84": "Ge50 1.70"}, "loewdin_charges_e": {"Si42": -0.19, "Si47": 0.26, "Ge50": 1.86, "F84": -0.43, "mean of all atoms": 0.04}, "gap_eV": {"r²SCAN+rVV10": 0.71, "HSE06-D3(BJ)": 1.06}, "dipole_e_Å": -1.39}, {"state": "the path's end", "is": "a minimum", "energy_eV": 2.09, "lengths_Å": {"Ge50–F84": 1.69, "Si47–F84": 4.23, "Ge50–Si42": 3.99, "Si47–Si42": 3.12}, "bonded_neighbours_Å": {"Si42": "Si37 2.37, Si34 2.39, Si49 2.45", "Si47": "Ge38 2.38, Ge39 2.41, Si55 2.45", "Ge50": "F74 1.68, F84 1.69, F81 1.70, F83 1.70", "F84": "Ge50 1.69"}, "loewdin_charges_e": {"Si42": -0.01, "Si47": 0.06, "Ge50": 1.99, "F84": -0.44, "mean of all atoms": 0.04}, "gap_eV": {"r²SCAN+rVV10": 0.67, "HSE06-D3(BJ)": 1.02}, "dipole_e_Å": -1.12}, {"state": "the surface after the step", "is": "a minimum", "lengths_Å": {"Si47–Si42": 3.11}, "bonded_neighbours_Å": {"Si42": "Si37 2.37, Si34 2.39, Si49 2.46", "Si47": "Ge38 2.39, Ge39 2.41, Si55 2.46"}, "loewdin_charges_e": {"Si42": 0.0, "Si47": 0.05, "mean of all atoms": 0.04}, "gap_eV": {"r²SCAN+rVV10": 0.65, "HSE06-D3(BJ)": 1.0}, "band_edges_from_the_vacuum_eV": {"r²SCAN+rVV10": {"highest_filled": -6.82, "lowest_empty": -6.17}, "HSE06-D3(BJ)": {"highest_filled": -7.14, "lowest_empty": -6.14}}, "dipole_e_Å": -1.23}, {"state": "the leaving gas", "is": "a molecule of GeF₄", "lengths_Å": {"Ge50–F84": 1.69}, "bonded_neighbours_Å": {"Ge50": "F83 1.69, F74 1.69, F81 1.69, F84 1.69", "F84": "Ge50 1.69"}, "loewdin_charges_e": {"Ge50": 2.04, "F84": -0.45, "mean of all atoms": 0.05}, "homo_lumo_gap_eV": {"r²SCAN+rVV10": 8.29, "HSE06-D3(BJ)": 9.84}}]}, "structures": {"about": "Positions in Å of the reacting groups and the atoms that hold them, with the vacuum along +z. The minima and saddles are r²SCAN+rVV10's. The slab is periodic in its plane, so two bonded atoms may be printed a cell apart.", "the path's start": "Si34 5.50 8.31 12.55; Si37 8.39 5.55 12.39; Ge38 10.89 8.51 12.58; Ge39 8.34 11.06 12.61; Si42 6.77 6.65 13.68; Si47 9.69 10.06 14.35; Si49 5.92 4.95 15.06; Ge50 7.54 7.78 15.63; Si55 11.76 10.65 15.20; F74 6.65 9.23 15.85; F81 9.23 8.51 15.11; F83 7.96 7.34 17.21; F84 8.83 10.82 15.53", "saddle 1": "Si34 5.48 8.32 12.56; Si37 8.38 5.56 12.40; Ge38 10.95 8.46 12.52; Ge39 8.37 11.04 12.61; Si42 6.76 6.67 13.69; Si47 9.66 9.81 14.25; Si49 5.92 4.95 15.07; Ge50 7.51 7.78 15.66; Si55 11.64 10.63 15.18; F74 6.34 8.96 16.10; F81 9.35 8.17 14.90; F83 8.14 7.33 17.16; F84 8.55 10.23 15.43", "saddle 2": "Si34 5.56 8.27 12.63; Si37 8.30 5.61 12.46; Ge38 11.01 8.25 12.41; Ge39 8.29 11.09 12.58; Si42 7.10 7.03 13.92; Si47 9.77 9.71 13.80; Si49 6.09 5.21 15.08; Ge50 7.31 8.41 16.64; Si55 11.54 10.59 15.10; F74 7.24 9.16 18.15; F81 8.31 9.57 15.79; F83 5.67 8.42 16.13; F84 8.04 6.92 16.98", "the path's end": "Si34 5.57 8.33 12.63; Si37 8.34 5.61 12.40; Ge38 10.99 8.27 12.40; Ge39 8.31 11.03 12.62; Si42 7.25 7.14 13.84; Si47 9.47 9.34 13.89; Si49 6.23 5.30 15.11; Ge50 6.98 9.12 17.29; Si55 11.33 10.43 15.05; F74 6.38 9.68 18.76; F81 7.87 10.30 16.45; F83 5.76 8.54 16.25; F84 8.03 7.82 17.56"}, "notes_on_the_results": {"doubts": ["The path's start lies 0.77 eV above the surface before the step. No path up to it was converged, so a higher saddle may lie there.", "By intermediate 1, Ge50–F81 parted too. The equation doesn't show that, and the energies include it.", "Another proposed path, which might be lower, came to nothing in DFT. What was to leave only moved into another bond.", "By the path's start F74, F81, F83 and F84 have already moved by over 1 Å, with Si47–F81 formed. No saddle was located for that, and one may lie higher."]}, "run_times": ["r²SCAN+rVV10 relaxation in our DFT code, with the learned potential PET-MAD choosing the steps, 12 runs (79 to 84 atoms): 42 to 288 s each on 16 vCPUs (AMD EPYC, Intel Xeon, Intel Xeon 6975P-C).", "r²SCAN+rVV10 single point in our DFT code, with a search for lower electronic states, 20 runs (79 to 84 atoms): 64 to 539 s each on 16 vCPUs (AMD EPYC, Intel Xeon).", "search for the lowest product with the learned potential PET-MAD and D3(BJ), 3 runs (82 to 84 atoms): 173 to 259 s each on 16 vCPUs (AMD EPYC).", "r²SCAN+rVV10 relaxation of a molecule in our DFT code, with the learned potential PET-MAD choosing the steps, 3 runs (2 to 5 atoms): 16 to 47 s each on 8 vCPUs (AMD EPYC, Intel Xeon).", "r²SCAN+rVV10 single point of a molecule in our DFT code, with a search for lower electronic states, 3 runs (2 to 5 atoms): 15 to 52 s each on 8 vCPUs (AMD EPYC, Intel Xeon).", "relaxations with the learned potential PET-MAD and D3(BJ) (84 atoms): 215 s on 8 vCPUs (AMD EPYC).", "search for the step's paths with the learned potential PET-MAD and D3(BJ) (84 atoms): 2,048 s on 16 vCPUs (AMD EPYC).", "starts for a second search with the learned potential PET-MAD and D3(BJ) (84 atoms): 126 s on 8 vCPUs (AMD EPYC).", "searches for saddles and their ends with a learned potential, and not DFT (84 atoms): 86 s on one shared H100.", "single points on a second search's paths with the learned potential PET-MAD and D3(BJ) (84 atoms): 47 s on 4 vCPUs (Intel Xeon).", "r²SCAN+rVV10 search for saddles and their ends in our DFT code, with the learned potential PET-MAD choosing the steps (84 atoms): 6,869 s on 16 vCPUs (AMD EPYC).", "first guesses at the step's saddles with the learned potential PET-MAD and D3(BJ) (84 atoms): 201 s on 16 vCPUs (AMD EPYC).", "relaxations with a learned potential, and not DFT (79 atoms): 5 s on one shared H100.", "checks of the proposed structures with the learned potential PET-MAD and D3(BJ) (84 atoms): 42 s on 8 vCPUs (AMD EPYC).", "rev-vdW-DF2 single point of a molecule in our DFT code, with a search for lower electronic states (5 atoms): 19 s on 8 vCPUs (Intel Xeon).", "RPBE single point of a molecule in our DFT code, with a search for lower electronic states (5 atoms): 11 s on 8 vCPUs (AMD EPYC).", "HSE06-D3(BJ) single point of a molecule in our DFT code, with a search for lower electronic states (5 atoms): 15 s on 8 vCPUs (AMD EPYC).", "rev-vdW-DF2 single point in our DFT code, with a search for lower electronic states, 2 runs (84 atoms): 70 to 102 s each on 16 vCPUs (AMD EPYC, Intel Xeon).", "RPBE single point in our DFT code, with a search for lower electronic states, 2 runs (84 atoms): 58 to 70 s each on 16 vCPUs (AMD EPYC, Intel Xeon).", "HSE06-D3(BJ) single point in our DFT code, with a search for lower electronic states (84 atoms): 19 s on one H200.", "rev-vdW-DF2 single points on 4 structures in our DFT code, with a search for lower electronic states (84 atoms): 529 s on 16 vCPUs (Intel Xeon).", "RPBE single points on 4 structures in our DFT code, with a search for lower electronic states (84 atoms): 507 s on 16 vCPUs (AMD EPYC).", "HSE06-D3(BJ) single points on 4 structures in our DFT code, with a search for lower electronic states (84 atoms): 1,931 s on 16 vCPUs (AMD EPYC).", "r²SCAN+rVV10 force constants by finite differences in our DFT code, 6 runs (79 to 84 atoms): 507 to 4,691 s each on 16 vCPUs (AMD EPYC, AMD EPYC 9755, Intel Xeon, Intel Xeon 6975P-C).", "r²SCAN+rVV10 force constants by finite differences in our DFT code (5 atoms): 125 s on 8 vCPUs (Intel Xeon).", "HSE06-D3(BJ) single point in our DFT code, with a search for lower electronic states (84 atoms): 765 s on 16 vCPUs (AMD EPYC).", "ωB97M-V single point in our DFT code, with a search for lower electronic states (84 atoms): 4,328 s on 16 vCPUs (Intel Xeon 6975P-C).", "single points of a molecule or a capped cluster in HSE06-D3(BJ), ωB97M-V, r²SCAN+rVV10, in a triple-zeta basis, in our DFT code, 5 runs (34 atoms): 35 to 78 s each on 16 vCPUs (AMD EPYC, Intel Xeon).", "single points of a molecule or a capped cluster in HSE06-D3(BJ), ωB97M-V, r²SCAN+rVV10, in a triple-zeta basis, in our DFT code, 2 runs (5 to 29 atoms): 5 to 55 s each on 8 vCPUs (AMD EPYC, Intel Xeon)."]}